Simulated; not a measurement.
{"formula": "RuNb3(PO4)6", "space_group": "R3", "property": "relaxed structure and formation energy", "method": {"name": "r²SCAN", "program": "dft", "known_error": "On oxides and halides in our tests, it missed measured formation enthalpies by 0.07 eV per atom and volumes by 1% on average. Its competing phases and elements may have used any of our builds. Put on one zero, their energies agreed within 0.13 meV per atom in nine of ten, but about one magnetic run in fifty ended in another state."}, "notes": ["A learned potential took the relaxation's first steps, and DFT finished it. No distortion of lower symmetry was looked for, except any that an order of spins or orbitals brings, so the crystal may be unstable against one.", "The hull is built from a list of measured and predicted phases of these elements, in the same method. Most of those were relaxed by a learned potential and then loosely by DFT, which in a few left the potential's cell as it was.", "In our tests the cohesive energies of 22 transition metals missed by 0.4 eV per atom on average, and a compound carries its elements' errors in proportion.", "A label such as Nb1 counts that element's sites, in the structure's order.", "The formation energy is relative to hcp Ru, bcc Nb, black P (measured enthalpies usually start from red P or else from white P, which lies higher) and O₂ molecules.", "Our list of phases has no other structure of this formula, so none was compared.", "The calculation leaves out spin–orbit coupling, which is strong on Ru, and can change or remove the moments, and with them the order and any gap.", "r²SCAN can choose the wrong magnetic order, or give one to a crystal that really has none."], "caution": "Some of these results are doubtful; see the notes after them.", "structure": {"cell": {"a": 8.594, "c": 22.335}, "sites": [["Ru", "3a", 0, 0, 0.0022], ["Nb", "3a", 0, 0, 0.2174], ["Nb", "3a", 0, 0, 0.4993], ["Nb", "3a", 0, 0, 0.714], ["P", "9b", 0.005, 0.2806, 0.1055], ["P", "9b", 0.0049, 0.7183, 0.6084], ["O", "9b", 0.0055, 0.8185, 0.5511], ["O", "9b", 0.0045, 0.8158, 0.2666], ["O", "9b", 0.0574, 0.2156, 0.7606], ["O", "9b", 0.0716, 0.2184, 0.0538], ["O", "9b", 0.1461, 0.4788, 0.1172], ["O", "9b", 0.1585, 0.4737, 0.8302], ["O", "9b", 0.1799, 0.7188, 0.3278], ["O", "9b", 0.1862, 0.7374, 0.6161]], "relaxed_in": "r²SCAN", "before_relaxation": {"source": "a guess, made by putting other elements into another crystal's structure, and relaxing or resizing it with learned potentials", "space_group": "R3", "cell": {"a": 8.634, "c": 22.182}, "sites": [["Ru", "3a", 0, 0, 0], ["Nb", "3a", 0, 0, 0.2178], ["Nb", "3a", 0, 0, 0.4985], ["Nb", "3a", 0, 0, 0.7154], ["P", "9b", 0.0037, 0.2806, 0.1057], ["P", "9b", 0.0052, 0.7184, 0.6078], ["O", "9b", 0.0078, 0.8206, 0.5507], ["O", "9b", 0.0127, 0.8202, 0.2668], ["O", "9b", 0.051, 0.211, 0.7631], ["O", "9b", 0.0597, 0.2158, 0.0519], ["O", "9b", 0.1493, 0.4767, 0.1165], ["O", "9b", 0.159, 0.4744, 0.8302], ["O", "9b", 0.1737, 0.7091, 0.3287], ["O", "9b", 0.1813, 0.7258, 0.6128]]}}, "values": {"formation_energy_eV_per_atom": -2.451, "energy_above_hull_meV_per_atom": 0, "cohesive_energy_eV_per_atom": 5.81, "band_gap_eV": 0.74, "gap_is_direct": true, "least_direct_gap_eV": 0.74, "density_g_per_cm3": 3.31, "volume_Å3_per_atom": 14.01, "magnetic_order": "ferromagnetic", "kind_of_order_is_decided_in_this_method": false, "net_moment_μB_per_formula_unit": 1.0, "dimensions_of_bonding": 3, "is_polar": true, "nearest_neighbours_Å": {"P–O": 1.49, "Nb–O": 1.94, "Ru–O": 2.02}, "neighbours": {"Ru": "6 O (3 at 2.02 and 3 at 2.03 Å) [RuO₆ octahedron]", "Nb1, Nb2 and Nb3": "6 O at 1.94 to 1.99 Å [NbO₆ octahedron, angles 87 to 94°]", "P1 and P2": "4 O at 1.49 to 1.55 Å", "O1, O2, O3, O5, O6 and O7": "1 P at 1.54 to 1.55 Å and 1 Nb at 1.94 to 1.99 Å (P–O–Nb 149 to 160°)", "O4 and O8": "1 P at 1.49 to 1.50 Å and 1 Ru at 2.02 to 2.03 Å (P–O–Ru 141 to 144°)"}, "lowest_mixture_of_other_formulas": [{"formula": "NbO(PO4)", "space_group": "P2_1/c", "share_of_atoms": 0.618, "formation_energy_eV_per_atom": -2.694, "structure_is_from": "the Materials Project"}, {"formula": "RuP3O9", "space_group": "P-1", "share_of_atoms": 0.382, "formation_energy_eV_per_atom": -2.009, "structure_is_from": "the Materials Project"}], "energy_above_that_mixture_meV_per_atom": -19}, "notes_on_the_results": {"notes": ["Through its 6 O, Ru shares corners with 6 P. Through its 6 O, each Nb shares corners with 6 P. Through its 4 O, each P shares corners with 1 Ru and 3 Nb.", "The relaxed crystal is itself among the listed phases, one built by analogy with a form of FeNb₃P₆O₂₄.", "The magnetic order is undecided, since the lowest states are too close to rank with confidence. The spins lie 8.6 Å or more apart and hardly couple, so they would be paramagnetic at all but the lowest temperatures.", "The band gap is direct, at a point near k = (0, 0, 1.2). Both edges of the gap belong to the minority spin. Here k is in the reciprocal axes of the conventional cell.", "Without a U, the gap in r²SCAN of a compound with moments on an open d shell can be several times too narrow."]}, "run_times": {"relaxation_and_ground_state": ["The learned potential PET-MAD, first guess at the structure, which DFT may not use (34 atoms): 19 s on 4 vCPUs (AMD EPYC).", "r²SCAN single point, 10 runs (spin-polarised): from 11 s (34 atoms, 3×3×3 k-mesh, light settings) to 52 s (34 atoms, 98 k-points) on 16 vCPUs, summing to 5.2 min.", "r²SCAN single point (34 atoms, 3×3×3 k-mesh, light settings): 20 s on 4 vCPUs (AMD EPYC).", "r²SCAN relaxation (34 atoms, 50 k-points, spin-polarised, 6 steps): 40 s on 16 vCPUs (AMD EPYC).", "r²SCAN single point with band energies, 2 runs (34 atoms, 98 k-points, spin-polarised): 37 s (bands at 9 k-points) and 99 s (bands at 69 k-points) on 16 vCPUs (AMD EPYC).", "r²SCAN single point, 2 runs (34 atoms, 98 k-points, spin-polarised): 40 to 97 s each on 16 vCPUs (Intel Xeon).", "r²SCAN relaxation (34 atoms, 50 k-points, spin-polarised, 15 steps): 8.7 min on 16 vCPUs (Intel Xeon).", "Together these used 5.1 vCPU-hours."]}}